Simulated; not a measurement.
{"formula": "Y3ScSb2", "space_group": "Ibam", "property": "orbital make-up of the electronic states", "method": {"name": "r²SCAN+rVV10, with Löwdin's projections of the states", "program": "our DFT code", "known_error": "In our tests on 61 crystals, our DFT code and VASP agreed within 0.05 eV on a centre and 1 point on a share nine times in ten, but another choice of orbitals often changes a share by 10 to 60% of itself, and typically moves a centre by 0.1 eV, or by 0.3 for an early metal's d and 0.7 for a metal's p."}, "notes": ["Our DFT code projects the states on free atoms' orbitals, made orthogonal by Löwdin's method, and our own script averages over energy, so counts and shares are approximate.", "A shell's centre is the mean energy of the middle 80% of its filled states, over all its element's atoms, and its marks are the means around their 10% and 90% points. Its count includes its share of the bonds, so a formally empty shell has one too.", "Energies are from the Fermi level, and states are counted down to −17 eV. A shell may have gaps between its marks, so its centre is a mean and needn't be a level. Weight in a distant band can pull a mark far out, and the centre too.", "Densities of states are of both spins, and are converged to about 5%, except beside narrow peaks and in dips. Those at the Fermi level are averaged over about 0.1 eV, so beside a steep edge they take in its tail.", "The rest of the states lies in shells that aren't named, such as most elements' outer s, or in no orbital, as between the atoms. Most metals' empty p shells aren't projected on, so their neighbours' counts and shares take in part of that weight.", "The d shells of Y and Sc are wide enough to take in part of the neighbours' states, so their weight in the filled states and at the Fermi level can be too high.", "These states are calculated without spin–orbit coupling, which would split Sb 5p."], "caution": "The crystal's structure or ground state is in some doubt; see the notes after the results.", "values": {"filled_shells": {"Y 4d": {"electrons_per_atom": 2.2, "centre_eV": -1.84, "lower_mark_eV": null, "upper_mark_eV": -0.3}, "Sc 3d": {"electrons_per_atom": 1.9, "centre_eV": -1.24, "lower_mark_eV": -4.0, "upper_mark_eV": -0.2}, "Sb 5s": {"electrons_per_atom": 1.5, "centre_eV": -9.93, "lower_mark_eV": -10.3, "upper_mark_eV": -9.1}, "Sb 5p": {"electrons_per_atom": 3.8, "centre_eV": -3.21, "lower_mark_eV": -4.4, "upper_mark_eV": -2.1}}, "states_at_the_fermi_level_per_eV_per_atom": 0.63, "mean_states_per_eV_per_atom_in_ranges_from_the_fermi_level": {"−1.5 to 0 eV": 0.67, "−0.3 to 0 eV": 0.66, "0 to 0.3 eV": 0.62, "0 to 1.5 eV": 0.77}, "shares_at_the_fermi_level_percent": {"Y 4d": 64, "Sc 3d": 24, "Sb 5p": 4, "the rest": 7}, "states_at_the_fermi_level_per_eV_per_atom_of_its_element": {"Y 4d": 0.81, "Sc 3d": 0.92, "Sb 5s": 0.005, "Sb 5p": 0.078}}, "structure": {"cell": {"a": 6.209, "b": 16.628, "c": 6.217}, "sites": [["Y", "4a", 0, 0, 0.25], ["Y", "8j", 0.2497, 0.1756, 0], ["Sc", "4b", 0.5, 0, 0.25], ["Sb", "8j", 0.2442, 0.3635, 0]], "relaxed_in": "r²SCAN+rVV10", "starting_structure": "a calculated one from the Alexandria database"}, "ground_state": {"method": "r²SCAN+rVV10", "program": "our DFT code", "energy_above_hull_meV_per_atom": 13, "magnetic_order": "ferromagnetic", "kind_of_order_is_decided_in_this_method": false}, "notes_on_the_results": {"notes": ["Part of Y 4d lies far down, among the s bands, which pull its lower mark down to −6.1 eV, so that isn't given as a value.", "Within 1.5 eV of the Fermi level the density of states, per eV and atom and averaged over about 0.1 eV, is highest (1.74) at −0.75 eV. It stays above half of that from −0.93 to −0.58 eV. Within 1.5 eV of the Fermi level it is lowest (0.024) at the lower end of that range.", "The remaining notes are on the crystal's structure and ground state.", "The magnetic order is undecided, since the lowest states are too close to rank with confidence. DFT often gives a metal weak moments that the real one lacks, so this one's may not be real."]}, "run_times": {"this_property": ["Our DFT code, r²SCAN+rVV10 single point with density of states (12 atoms, 6×6×6 k-mesh, 12×12×12 k-mesh for the density of states, spin-polarised): 2.1 min on 16 vCPUs (AMD EPYC)."]}}